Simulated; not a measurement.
{"formula": "MgMnFeO4", "space_group": "P4_122", "property": "a calculation that gave no result", "of": {"calculation": "magnetocrystalline anisotropy", "settings": {"functional": "r2SCAN", "self-consistent": false}}, "method": {"name": "magnetocrystalline anisotropy, for the crystal as relaxed in r²SCAN+U (U = 1.7 eV on Mn and 2.5 eV on Fe)", "program": "dft"}, "notes": ["The remaining notes are on the crystal's structure and ground state.", "In our tests on oxides, the gap in r²SCAN with a U missed measured ones by 0.5 eV on average, and was about as often too wide as too narrow.", "r²SCAN+U can choose the wrong magnetic order, or give one to a crystal that really has none."], "structure": {"cell": {"a": 5.807, "c": 8.731}, "sites": [["Mg", "4a", 0, 0.2469, 0], ["Mn", "4b", 0.5, 0.2445, 0], ["Fe", "4c", 0.256, 0.256, 0.375], ["O", "8d", 0.013, 0.2607, 0.7546], ["O", "8d", 0.2614, 0.4807, 0.9971]], "relaxed_in": "r²SCAN+U (U = 1.7 eV on Mn and 2.5 eV on Fe)", "starting_structure": "a calculated one from the Open Quantum Materials Database"}, "ground_state": {"method": "r²SCAN+U", "program": "dft", "energy_above_hull_meV_per_atom": 6, "magnetic_order": "ferrimagnetic"}, "notes_on_the_results": {"notes": ["The anisotropy is not settled, since the spins' response to spin–orbit coupling comes out unstable. An unstable response may be the method's fault, or the calculated collinear order may be no minimum."]}, "run_times": {"this_calculation": ["r²SCAN single point with force-theorem magnetic anisotropy, stopped by an error, 3 runs (28 atoms, 75 k-points, spin-polarised): 74 s to 3.3 min each on 16 vCPUs (Intel Xeon), summing to 6.5 min."]}}